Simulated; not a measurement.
{"formula": "SnTc(PO4)2", "space_group": "C2/m", "property": "effective masses", "method": {"name": "r²SCAN without spin–orbit coupling or phonons, as the bare bands' conductivity masses, averaged over each edge's carriers at 300 K", "program": "The DFT code and BoltzTraP2 26.3.1"}, "notes": ["A carrier's mass is the harmonic mean over directions.", "The distance to the next band is the least at one k-point, among the states within 0.1 eV of the edge.", "The masses are averaged over magnetic domains.", "Spin–orbit coupling on its heavy atoms can change the masses markedly.", "The moments are held in their order, which a real crystal may have lost at 300 K. Another order, even of nearly the same energy, can halve or double a heavy mass.", "The remaining notes are on the crystal's structure and ground state.", "r²SCAN can choose the wrong magnetic order, or give one to a crystal that really has none."], "caution": "Some of these results are doubtful; see the notes after them.", "values": {"electron_mass_mₑ": 5.1, "electron_masses_by_direction_mₑ": {"along c": 3.2, "along b": 5.2, "along a": 12}, "electron_density_of_states_mass_mₑ": 4.2, "effective_density_of_conduction_states_at_300_K_per_cm3": 2.2e+20, "distance_to_the_next_conduction_band_of_its_spin_eV": 0.23, "hole_mass_mₑ": 5.3, "hole_masses_by_direction_mₑ": {"normal to the bc plane": 3.0, "along b": 5.2, "along c": 23}, "hole_density_of_states_mass_mₑ": 5.7, "effective_density_of_valence_states_at_300_K_per_cm3": 3.4e+20, "distance_to_the_next_valence_band_of_its_spin_eV": 0.07}, "structure": {"cell": {"a": 8.061, "b": 5.249, "c": 7.397, "beta": 91.91}, "sites": [["Sn", "2a", 0, 0, 0], ["Tc", "2c", 0, 0, 0.5], ["P", "4i", 0.3628, 0, 0.7171], ["O", "4i", 0.24, 0, 0.5553], ["O", "4i", 0.292, 0, 0.9029], ["O", "8j", 0.0246, 0.259, 0.3012]], "relaxed_in": "r²SCAN", "starting_structure": "a calculated one from the Alexandria database"}, "ground_state": {"method": "r²SCAN", "program": "dft", "energy_above_hull_meV_per_atom": 56, "magnetic_order": "antiferromagnetic"}, "notes_on_the_results": {"notes": ["The magnetic cell is twice as large as the crystal's primitive cell. That folds the bands, so the next band can be the same one, brought from another wavevector.", "The remaining notes are on the crystal's structure and ground state.", "Without a U, the gap in r²SCAN of a compound with moments on an open d shell can be several times too narrow."], "on_the_method": {"known_error": "We have no test on magnets or on bands as narrow as its electrons' and holes', whose masses depend strongly on the functional, and whose real carriers often hop as small polarons."}}, "run_times": {"this_property": ["r²SCAN single point with band energies, 5 runs (24 atoms, 128 k-points, spin-polarised): from 12 s (bands at 28 k-points) to 2.0 min (bands at 320 k-points) on 16 vCPUs, summing to 5.8 min.", "BoltzTraP2, band interpolation and Boltzmann transport (24 atoms, 12 bands, 379 irreducible k-points): 10 s on 4 vCPUs (AMD EPYC).", "Together these used 93 vCPU-minutes."]}}